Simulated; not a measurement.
{"formula": "RbSc2InS4", "space_group": "P-6m2", "property": "spin–orbit splittings at the band edges", "method": {"name": "r²SCAN with spin–orbit coupling", "program": "dft", "known_error": "In our tests on 11 semiconductors with no atom heavier than tellurium, r²SCAN's split-off energies were typically 5% under the measured ones (in Carrier and Wei, arXiv:cond-mat/0403409), while its gaps are usually too narrow, and its spin splittings have had only one test against measurement (Sakano et al., arXiv:1205.3005)."}, "notes": ["The bands, and so the gap, were made self-consistent with spin–orbit coupling, with no atom moved.", "The remaining notes are on the crystal's structure and ground state.", "The gap in r²SCAN is typically 20 to 30% too narrow, by our tests."], "values": {"r²SCAN_gap_without_the_coupling_eV": 1.39, "r²SCAN_gap_with_the_coupling_eV": 1.38, "valence_top_at": "A", "conduction_bottom_at": "M", "valence_spin_splitting_meV": 0, "valence_spin_splitting_coefficient_α_eV_Å": "under 0.05", "conduction_spin_splitting_meV": 0, "conduction_spin_splitting_coefficient_α_eV_Å": 0.07}, "structure": {"cell": {"a": 3.796, "c": 15.02}, "sites": [["Rb", "1a", 0, 0, 0], ["Sc", "2h", "1/3", "2/3", 0.2542], ["In", "1f", "2/3", "1/3", 0.5], ["S", "2g", 0, 0, 0.3487], ["S", "2i", "2/3", "1/3", 0.1604]], "relaxed_in": "r²SCAN", "starting_structure": "a calculated one from the Open Quantum Materials Database"}, "ground_state": {"method": "r²SCAN", "program": "dft", "energy_above_hull_meV_per_atom": 58, "magnetic_order": "none"}, "notes_on_the_results": {"notes": ["Without the coupling, neither edge is a threefold level that lies clear of the other bands, so no split-off energy is given.", "Spins at the valence edge: the band's two branches lie within 1 meV of each other. Near A they have no splitting that is linear in k, or one with a coefficient under 0.05 eV Å.", "Spins at the conduction edge: the band's two branches lie within 1 meV of each other. Near M they part by 2αk, with a linear coefficient α of 0.07 eV Å along [0 0 1] and next to nothing across it. The spins keep mostly to one axis, along [0 1 0]. Their component along it makes up 95% of their squared length, with each direction of k weighted by its splitting squared. The points that are equivalent to it, or nearly, have other axes, and over them all the share is 47%. Rashba's pattern makes up 27% of the spins' squared length, with the same weights."]}, "run_times": {"this_property": ["r²SCAN+SOC single point with band energies (8 atoms, 72 k-points, with a search for the band edges over many further k-points): 11 s on 16 vCPUs (Intel Xeon)."]}}